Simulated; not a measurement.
{"formula": "Sc2Ti2O5Se2", "space_group": "I4/mmm", "property": "infrared spectrum", "method": {"name": "r²SCAN, from the harmonic vibrations at Γ and the Born charges", "program": "dft", "known_error": "In our tests of r²SCAN on 200 measured infrared and Raman lines of 41 crystals, half of the frequencies were within 1.6% and nine in ten within 7%, soft ones worst, but no intensity was compared with a measurement."}, "notes": ["By symmetry, the optical modes are 4A1g + B1g + 5Eg, seen in Raman spectra alone; 4A2u + 5Eu, seen in infrared spectra alone; and B2u, seen in neither.", "Only a few kinds of bond are examined in naming a mode's motion, so it may also stretch others.", "The lines are at their harmonic, transverse frequencies. Stability away from Γ wasn't calculated. Intensities are areas, averaged over directions and for a mole of the formula as it's written. A relative one has the largest as 100, and is null where symmetry forbids the line. Brackets give the direction of the field that is absorbed. Only the main shares of the kinetic energy are given."], "caution": "Some of these results are doubtful; see the notes after them.", "values": {"infrared_active_lines": 9, "strongest_line_cm-1": 244, "its_intensity_km_per_mol": 5766, "total_intensity_km_per_mol": 20425, "highest_polar_longitudinal_frequency_cm-1": 1018, "lines": [{"frequency_cm-1": 46, "symmetry": "Eg", "relative_intensity": null, "raman_active": true, "kinetic_energy": "Se 43%, Sc 25%, Ti 17%"}, {"frequency_cm-1": 102, "symmetry": "A1g", "relative_intensity": null, "raman_active": true, "kinetic_energy": "Se 67%, Sc 26%"}, {"frequency_cm-1": 115, "symmetry": "Eu (⊥ c)", "relative_intensity": 8, "raman_active": false, "kinetic_energy": "Se 56%, Ti 26%, O 17%"}, {"frequency_cm-1": 129, "symmetry": "Eg", "relative_intensity": null, "raman_active": true, "kinetic_energy": "Se 53%, Ti 28%"}, {"frequency_cm-1": 156, "symmetry": "A2u (∥ c)", "relative_intensity": 4, "raman_active": false, "kinetic_energy": "Se 55%, Ti 36%"}, {"frequency_cm-1": 173, "symmetry": "Eu (⊥ c)", "relative_intensity": 5, "raman_active": false, "kinetic_energy": "Sc 56%, O 29%"}, {"frequency_cm-1": 189, "symmetry": "Eg", "relative_intensity": null, "raman_active": true, "kinetic_energy": "Sc 66%, Ti 27%"}, {"frequency_cm-1": 208, "symmetry": "Eu (⊥ c)", "relative_intensity": 21, "raman_active": false, "kinetic_energy": "O 73%, Sc 21%"}, {"frequency_cm-1": 236, "symmetry": "Eg", "relative_intensity": null, "raman_active": true, "kinetic_energy": "O 73%, Ti 24%"}, {"frequency_cm-1": 242, "symmetry": "A1g", "relative_intensity": null, "raman_active": true, "kinetic_energy": "Sc 51%, Se 33%"}, {"frequency_cm-1": 244, "symmetry": "Eu (⊥ c)", "relative_intensity": 100, "raman_active": false, "kinetic_energy": "O 67%, Ti 33%"}, {"frequency_cm-1": 263, "symmetry": "A2u (∥ c)", "relative_intensity": 3, "raman_active": false, "kinetic_energy": "Sc 74%, Ti 15%"}, {"frequency_cm-1": 271, "symmetry": "B2u", "relative_intensity": null, "raman_active": false, "kinetic_energy": "O 100%"}, {"frequency_cm-1": 284, "symmetry": "B1g", "relative_intensity": null, "raman_active": true, "kinetic_energy": "O 100%"}, {"frequency_cm-1": 370, "symmetry": "A1g", "relative_intensity": null, "raman_active": true, "kinetic_energy": "Ti 44%, O 36%, Sc 20%"}, {"frequency_cm-1": 447, "symmetry": "A2u (∥ c)", "relative_intensity": 35, "raman_active": false, "kinetic_energy": "O 80%, Ti 16%"}, {"frequency_cm-1": 592, "symmetry": "A1g", "relative_intensity": null, "raman_active": true, "kinetic_energy": "Ti 52%, O 46%"}, {"frequency_cm-1": 610, "symmetry": "Eu (⊥ c)", "relative_intensity": 91, "raman_active": false, "kinetic_energy": "O 96%", "motion": "stretches Ti–O"}, {"frequency_cm-1": 611, "symmetry": "Eg", "relative_intensity": null, "raman_active": true, "kinetic_energy": "O 96%", "motion": "stretches Ti–O"}, {"frequency_cm-1": 886, "symmetry": "A2u (∥ c)", "relative_intensity": 86, "raman_active": false, "kinetic_energy": "O 89%", "motion": "stretches Ti–O"}]}, "structure": {"cell": {"a": 3.654, "c": 25.48}, "sites": [["Sc", "4e", 0, 0, 0.3531], ["Ti", "4e", 0, 0, 0.0709], ["O", "2a", 0, 0, 0], ["O", "8g", 0, 0.5, 0.0921], ["Se", "4e", 0, 0, 0.1924]], "relaxed_in": "r²SCAN", "starting_structure": "a calculated one from the Alexandria database"}, "ground_state": {"method": "r²SCAN", "program": "dft", "energy_above_hull_meV_per_atom": 72, "magnetic_order": "none"}, "notes_on_the_results": {"notes": ["The second strongest line, at 610 cm⁻¹, is 91% as strong as the strongest, so a small error could make them change places.", "The Born charges, as means over directions and each element's atoms, are 3.73 for Sc, 6.49 for Ti, −3.14 for O and −2.37 for Se. A line's dipole needn't follow from the mean Born charges, since their principal values run from 2.44 to 4.37 for Sc, from −8.20 to −0.86 for O and from −2.83 to −1.44 for Se.", "The remaining notes are on the crystal's structure and ground state.", "At its size, the gap in r²SCAN is typically 20 to 40% too narrow, by our tests, and can be under half the real one."]}, "run_times": {"this_property": ["r²SCAN DFPT Γ-point phonons, permittivity and Born charges with their ground state (11 atoms, 200 k-points, further k-points of its own for the field's response): 53 s on 16 vCPUs (Intel Xeon)."]}}